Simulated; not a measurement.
{"formula": "Ca4AgAuN", "space_group": "Cmcm", "property": "Mössbauer parameters", "of": {"nucleus": "197Au"}, "method": {"name": "r²SCAN", "program": "dft", "known_error": "Those of linear gold(I) were 11 to 38% too small, and those of square-planar gold(III) up to 1.9 mm/s off, most of all where the measured one is near zero."}, "notes": ["Spin–orbit coupling is left out, which can move the gradients at and beside Au. In our tests it moved some heavy elements' by next to nothing, and Bi's in Bi₂Se₃ by over half.", "The line was fitted to shifts from −1.47 to +2.45 mm/s, so one outside that range may be further off."], "values": {"sites": {"Au": {"isomer_shift_mm_per_s": null, "quadrupole_splitting_mm_per_s": 0.71, "Vzz_1e21_V_per_m2": 6.67, "asymmetry": 0.13, "Vzz_axis": "along b (towards a neighbouring Ca)"}}}, "structure": {"cell": {"a": 6.725, "b": 15.21, "c": 6.735}, "sites": [["Ca", "4c", 0, 0.0866, 0.25], ["Ca", "4c", 0, 0.4097, 0.25], ["Ca", "8d", 0.25, 0.25, 0], ["Ag", "4c", 0, 0.6077, 0.25], ["Au", "4c", 0, 0.8871, 0.25], ["N", "4c", 0, 0.2498, 0.25]], "relaxed_in": "r²SCAN", "starting_structure": "a calculated one from the Alexandria database"}, "ground_state": {"method": "r²SCAN", "program": "dft", "energy_above_hull_meV_per_atom": 58, "magnetic_order": "none"}, "notes_on_the_results": {"notes": ["The parameters are for atoms at rest. Velocities are for the γ ray of 77.3 keV. The splitting has the sign of eQVzz, for the ground level's tabulated quadrupole moment Q of +547 mb (Stone, IAEA, INDC(NDS)-0833, 2021).", "At Au the isomer shift comes out as +7.04 mm/s.", "At Au, a coarser mesh of k-points changes the quadrupole splitting by 0.04 mm/s.", "By Löwdin's projections in the DFT code, Au's d orbitals hold 9.74 electrons, and dxy + dx²−y² − (dxz + dyz)/2 − dz² is +0.01, with z along the axis of Vzz. These counts move charge from anions to cations, so they compare only between sites with like neighbours, and to about 0.03 electron. A positive imbalance makes Vzz more positive, but uneven p orbitals, which aren't counted, often outweigh it.", "The isomer shift is against a source in Pt, from the density at the nucleus by a straight line that is fitted to the measured shifts of 12 sites. It misses those by nearly a fifth of their range, so the shift isn't given as a value."]}, "run_times": {"this_property": ["r²SCAN single point with electric field gradients (14 atoms, 640 k-points): 70 s on 4 vCPUs (Intel Xeon).", "r²SCAN single point with electric field gradients on a coarser k-mesh as a check (14 atoms, 288 k-points): 48 s on 4 vCPUs (Intel Xeon).", "r²SCAN single point (14 atoms, 288 k-points): 19 s on 16 vCPUs (AMD EPYC).", "Together these used 13 vCPU-minutes."]}}